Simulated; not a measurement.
{"material": "amorphous Si₆₁Y₃₉ oxynitride with 14% N", "nominal_atomic_percent": {"N": 8.79, "O": 53.99, "Si": 22.7, "Y": 14.51}, "how_its_cells_were_made": "The learned potential PET-MAD-S 1.6 cooled 6 melts of about 100 atoms (starting temperature 4000 to 4400 K) at 88 to 97 K/ps, with its pressure corrected to DFT's, to 45% of their starting temperature, and then to 300 K in a few ps. VASP, in r²SCAN+rVV10 without spin, then relaxed each glass's atoms and volume at 0 K. Springs kept the hot anions from pairing. So fast a quench leaves more disorder than a real glass has, and the composition may really crystallise or unmix.", "cell": "Number 4 of 6. One cell's values scatter about the glass's.", "atoms_in_the_cell": {"N": 9, "O": 55, "Si": 23, "Y": 15}, "structure": {"method": "A learned potential's quench, last relaxed in r²SCAN+rVV10 by our DFT code.", "cubic_cell_side_angstrom": 10.908, "positions_angstrom": {"N": [[0.1, 0.43, 7.06], [9.34, 4.63, 5.43], [1.07, 5.13, 0.87], [0.69, 6.14, 6.6], [7.58, 9.79, 9.33], [10.72, 6.65, 9.74], [8.06, 0.55, 7.39], [7.3, 2.38, 3.26], [3.61, 5.61, 8.34]], "O": [[4.48, 3.11, 8.52], [8.04, 8.48, 1.16], [10.39, 10.73, 0.1], [9.27, 5.13, 7.9], [5.58, 9.03, 0.19], [10.21, 8.92, 8.17], [3.61, 0.89, 9.71], [3.04, 5.03, 5.89], [7.46, 3.65, 0.93], [5.51, 5.82, 5.87], [1.35, 8.86, 6.41], [2.38, 0.3, 5.55], [8.36, 0.22, 1.91], [9.58, 5.0, 2.58], [4.22, 9.53, 4.34], [1.2, 2.65, 5.52], [6.09, 1.2, 9.27], [10.73, 0.3, 2.79], [1.46, 8.63, 3.46], [0.81, 3.64, 3.09], [5.84, 4.89, 9.81], [9.12, 1.28, 5.13], [1.1, 4.18, 9.3], [4.78, 9.46, 8.71], [8.22, 6.21, 10.09], [1.92, 9.68, 8.98], [7.4, 8.44, 4.51], [5.01, 3.5, 1.95], [5.02, 3.41, 4.85], [9.5, 3.99, 10.23], [9.71, 9.55, 5.76], [5.97, 9.58, 6.0], [6.6, 5.0, 3.43], [3.17, 1.69, 3.02], [7.24, 3.37, 6.8], [5.78, 0.76, 1.45], [2.08, 1.9, 7.78], [3.93, 5.59, 3.7], [9.78, 2.69, 7.32], [8.87, 7.06, 6.17], [8.4, 1.63, 10.06], [1.62, 2.37, 0.28], [3.4, 4.13, 10.66], [9.72, 2.26, 1.27], [3.57, 7.51, 6.59], [6.68, 10.81, 3.86], [2.72, 10.65, 1.13], [4.74, 1.0, 7.05], [9.77, 7.98, 3.34], [6.21, 6.66, 0.82], [5.77, 8.52, 2.74], [6.3, 7.43, 9.14], [0.82, 6.26, 3.23], [2.3, 7.34, 10.49], [0.25, 7.78, 1.14]], "Si": [[7.56, 0.6, 9.02], [6.09, 9.03, 9.52], [0.94, 6.65, 0.1], [6.47, 8.21, 1.34], [9.92, 0.62, 1.43], [4.33, 4.49, 9.35], [10.9, 9.62, 6.86], [1.47, 1.3, 6.39], [5.23, 4.98, 4.45], [6.92, 0.89, 2.5], [9.46, 1.16, 6.74], [5.9, 9.29, 4.29], [6.6, 6.23, 10.22], [8.74, 3.85, 6.83], [0.32, 7.77, 2.76], [9.98, 5.93, 6.43], [6.54, 3.61, 2.34], [1.74, 3.9, 10.73], [0.28, 4.95, 2.36], [4.11, 5.96, 6.78], [9.56, 5.45, 9.55], [8.66, 2.89, 0.14], [4.65, 1.5, 8.59]], "Y": [[9.72, 2.91, 3.78], [2.87, 3.47, 4.01], [8.32, 6.41, 4.04], [9.45, 8.74, 10.37], [3.36, 9.35, 10.56], [3.86, 9.83, 6.63], [1.59, 7.52, 8.28], [2.16, 7.04, 4.96], [1.31, 0.79, 9.56], [6.39, 1.77, 5.64], [1.67, 4.1, 7.29], [8.98, 9.99, 3.83], [7.89, 8.97, 6.91], [3.91, 1.81, 0.99], [2.47, 10.63, 3.3]]}}, "density": {"method": "The volume that VASP's r²SCAN+rVV10 gave after the learned potential's quench.", "known_error": "It was 4% from the measured density (root mean square) in 45 oxide glasses and dense films.", "g_per_cm3": 3.82}, "thermal_conductivity": {"method": "Calculated by the harmonic theory of Allen and Feldman, in r²SCAN+rVV10 without spin, by our plane-wave PAW DFT code. That relaxed the cell's atoms again at its volume, to 0.003 eV/Å, and found its force constants by perturbation theory, at 500 eV and Γ. They were interpolated to 4×4×4 wavevectors, with the long-ranged forces of the Born charges. A mode's diffusivity sums its couplings to the others by the heat flux, and we gave that sum's delta function a Gaussian's standard deviation of 1.3 meV, which is four spacings of the lower half of the modes. The modes have Bose–Einstein statistics, and the structure is frozen at every temperature. Anharmonicity, the long free paths of sound waves, any electrons' heat and a film's interfaces are left out.", "known_error": "It usually reads low, and it failed its check on films. For about 55 bulk oxide glasses at room temperature, it gave a median 0.8 of the measured value, and 0.65 to 1.1 for eight in ten. About a quarter of those were measured as diffusivities, which we multiplied by our own heat capacities. For 19 oxide and nitride films the median was 0.8 too, but that range was 0.5 to 1.6, and it predicted the changes between one laboratory's films no better than assuming none. In–Zn and In–Ga–Zn oxides read 0.45 to 0.75, and no oxide of Hf or Zr could be checked. Other temperatures are nearly unchecked, and the cold values can be much lower still, as Si₃N₄'s was at 100 K.", "at_300_k_w_per_m_k": 0.812, "along_x_y_and_z_at_300_k_w_per_m_k": [0.729, 0.898, 0.808], "by_temperature_w_per_m_k": {"100 K": 0.416, "150 K": 0.571, "200 K": 0.678, "250 K": 0.755, "300 K": 0.812, "400 K": 0.886, "500 K": 0.931, "600 K": 0.96}}, "dielectric_response": {"method": "Perturbation theory in r²SCAN+rVV10 by our DFT code, on a shifted 2×2×2 mesh, with the ions' part from the harmonic modes at Γ. One soft mode can dominate that part in a cell.", "known_error": "These weren't themselves checked against measurements. In 356 oxide cells both constants were a median 2% above those of a method in VASP, whose static constant erred by about 25% against measured oxides. That one was 1.6 to 1.8 times too high for five of nine films with much La or Zr, and only 0.4 to 0.6 of the four highest measured constants, those of Nb₂O₅, SrTa₂O₆, LaLuO₃ and a bismuth borate.", "electronic_dielectric_constant": 3.24, "static_dielectric_constant": 13.3, "mean_born_charges_e": {"N": -2.25, "O": -1.98, "Si": 3.22, "Y": 3.69}}, "run_times": ["r²SCAN+rVV10 relaxation, perturbation theory with a field and Allen–Feldman sums in our DFT code (102 atoms): 491 s on 16 vCPUs (AMD EPYC)."]}